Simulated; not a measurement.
{"formula": "CdSc2S4", "space_group": "Fd-3m", "property": "relaxed structure and ground state", "method": {"name": "HSEsol", "program": "dft", "in_general": "The crystal is relaxed with density functional theory in a plane-wave PAW code, using HSEsol, a hybrid of PBEsol with a quarter of exact exchange at short range, with spin. DFT starts from a learned potential's guess (PET-MAD or PET-OMat) where that lies near the starting structure, and from the starting structure too where the guess goes far. A few collinear magnetic orders are tried wherever a moment survives, and the relaxation keeps the starting symmetry unless such an order lowers it. All this is at 0 K, for perfectly ordered crystals, without zero-point energy, spin–orbit coupling, a Hubbard U or long-range dispersion forces. Here r²SCAN relaxes each crystal first and searches its magnetic orders. HSEsol then relaxes it again on a coarser k-mesh, and its energy is corrected to the usual mesh by the change that r²SCAN shows between the two. In HSE06, where we tested it, that leaves an error of about 2 meV per atom in an insulator, and up to 20 in a metal. Where both functionals give a crystal no moments and a gap of over 0.15 eV, and r²SCAN shows that the coarser mesh displaces its structure, that is corrected in the same way.", "caveats": ["HSEsol keeps HSE06's screening length, which HSE06's authors chose partly by its agreement with 13 solids' measured band gaps, and this crystal may have been among them."]}, "values": {"volume_Å3_per_atom": 21.71, "density_g_per_cm3": 3.61, "formation_energy_eV_per_atom": -1.804, "band_gap_eV": 1.83, "least_direct_gap_eV": 1.83, "magnetic_order": "none"}, "structure": {"origin_choice": 2, "cell": {"a": 10.673}, "sites": [["Cd", "8a", 0.125, 0.125, 0.125], ["Sc", "16d", 0.5, 0.5, 0.5], ["S", "32e", 0.2602, 0.2602, 0.2602]], "relaxed_in": "HSEsol", "starting_structure": "a calculated one from the Materials Project", "before_relaxation": {"space_group": "Fd-3m", "origin_choice": 2, "cell": {"a": 10.79}, "sites": [["Cd", "8a", 0.125, 0.125, 0.125], ["Sc", "16d", 0.5, 0.5, 0.5], ["S", "32e", 0.2603, 0.2603, 0.2603]]}}, "notes_on_the_results": {"notes": ["Relaxed CdSc₂S₄: space group Fd-3m, 14 atoms in the primitive cell, 21.71 Å³ per atom, 3.61 g/cm³", "Neighbours: Cd has 4 S at 2.50 Å [CdS₄ tetrahedron]. Sc has 6 S at 2.56 Å [ScS₆ octahedron, angles 85 to 95°]. S has 1 Cd at 2.50 Å and 3 Sc at 2.56 Å. The shortest Sc–Sc distance is 3.77 Å.", "Formation energy: −1.804 eV per atom, from hcp Cd (space group P6_3/mmc), hcp Sc (space group P6_3/mmc, ferromagnetic in the lowest state that our search found in HSEsol, unlike the real metal) and orthorhombic S₈ (space group Fddd).", "Magnetism: no moments.", "r²SCAN had relaxed the crystal to 22.33 Å³ per atom.", "Band gap (HSEsol): 1.83 eV, direct, at Γ. On this structure r²SCAN's gap is 1.32 eV, and direct."]}, "run_times": {"this_calculation": ["r²SCAN single point, 4 runs (14 atoms): from 5 s (16 k-points) to 9 s (5×5×5 k-mesh) on 4 vCPUs (AMD EPYC), summing to 30 s.", "r²SCAN relaxation (14 atoms, 3×3×3 k-mesh, 3 steps): 8 s on 4 vCPUs (AMD EPYC).", "HSEsol relaxation (14 atoms, 16 k-points, 5 steps): 1.7 min on 16 vCPUs (Intel Xeon).", "r²SCAN single point with band energies, 2 runs (14 atoms, 3×3×3 k-mesh): 6 s (bands at 2 k-points) and 12 s (bands at 20 k-points) on 4 vCPUs (AMD EPYC).", "HSEsol single point (14 atoms, 4×4×4 k-mesh): 36 s on 16 vCPUs (Intel Xeon).", "Together these used 40 vCPU-minutes."]}}